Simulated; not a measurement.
{"material": "amorphous Hf₄₅Ta₂₆Zr₁₆La₁₃ oxide", "family": "amorphous high-κ oxides", "design": {"base": "Hf", "second": "Ta", "second_percent": 26, "third": "Zr", "third_percent": 16, "fourth": "La", "fourth_percent": 13, "nitrogen": 0}, "nominal_atomic_percent": {"Hf": 14.68, "La": 4.24, "O": 67.37, "Ta": 8.48, "Zr": 5.22}, "method": "One cell of this glass, which learned potentials quenched from the melt and DFT then relaxed. One cell's values scatter about the glass's. Springs kept the hot anions from pairing. So fast a quench leaves more disorder than a real glass has, and the composition may really crystallise or unmix. VASP then calculated the cells in r²SCAN+rVV10 at one k-point, without spin. A cell counts as relaxed if no force is over 0.15 eV/Å. A learned potential proposes how the ions follow a strain or a field, and directions in which it slides are pinned. That can leave one cell's modulus a fifth too high. The moduli are Voigt's averages, an upper bound. Neighbours are counted within 1.32 times the cation's usual distance to its three nearest anions, and their means are over the cations. The mean bond length averages each kind of bond's median. The formation energy is from the elements' crystals and molecules, whose runs had their own cutoff and k-meshes, with no correction. The electrons' responses are plain r²SCAN's. The spectrum is of independent electrons on a finer mesh, with the empty bands raised by HSE06's shift. Tauc's line is fitted where α is 30,000 to 200,000 per cm, and no gap is given where it ends well below the cells' lowest transitions. The index is at 633 nm, from ε∞ in a finite field, with that spectrum's dispersion.", "check_against_measurements": {"summary": "Against measurements on dense films and bulk glasses of oxides and oxynitrides, this method's mean error, and its root-mean-square error in a change, were: density 1% low and 5% (45 cases); Young's modulus 18% low and 21% (29 cases); index 1% high and 3% (34 cases); dielectric constant κ 3% low and 37% (76 cases); Tauc gap 13% low and 23% (31 cases, and 1 with no value). Over amorphous materials of all sorts, they were 1% high and 2% for 50 bond lengths, and 1% high and 13% for 53 coordination numbers. No formation energy or thermal conductivity was compared.", "properties": {"density": {"bar": "met", "least_change_taken_as_resolved": "12%"}, "Young's modulus": {"bar": "missed, with an error in a change of 21% (23% among films), against a bar of 11% and 64% for predicting no change", "least_change_taken_as_resolved": "26%"}, "refractive index": {"bar": "missed, with an error in a change of 4.1% among films, against a bar of 3.5% and 19% for predicting no change", "least_change_taken_as_resolved": "7%"}, "dielectric constant κ": {"bar": "missed, with an error in a change of 37% (45% among films), against a bar of 15% and 90% for predicting no change", "least_change_taken_as_resolved": "57%"}, "Tauc gap": {"bar": "missed, with an error in a change of 23%, against a bar of 9% and 39% for predicting no change", "least_change_taken_as_resolved": "26%"}, "mean bond length": {"bar": "missed, with an error in a change of 2.7% among films, against a bar of 2% and 22% for predicting no change", "least_change_taken_as_resolved": "4%"}, "mean coordination number": {"bar": "missed, with an error in a change of 13% (15% among films), against a bar of 10% and 69% for predicting no change", "least_change_taken_as_resolved": "17%"}}}, "atoms_in_the_cell": {"Hf": 15, "La": 4, "O": 66, "Ta": 8, "Zr": 5}, "density_g_per_cm3": 8.216, "youngs_modulus_gpa": 140.281, "mean_coordination": 6.562, "mean_bond_length_angstrom": 2.153, "formation_energy_ev_per_atom": -3.561, "static_dielectric_constant": 19.697, "refractive_index": 2.125, "tauc_gap_ev": 4.779, "bulk_modulus_gpa": 115.166, "shear_modulus_gpa": 54.079, "electronic_dielectric_constant": 4.368, "hse06_gap_between_levels_at_gamma_ev": 4.838, "failures": [], "structure_from_the_learned_potential": {"cubic_cell_side_angstrom": 10.849, "positions_angstrom": {"Hf": [[9.325, 0.743, 1.161], [9.76, 9.2, 9.349], [4.51, 8.408, 6.835], [7.25, 3.933, 2.097], [6.791, 2.621, 9.812], [6.518, 2.976, 5.082], [10.326, 1.673, 8.933], [7.308, 0.305, 6.882], [3.933, 10.09, 3.55], [5.392, 6.032, 4.023], [4.656, 6.063, 0.619], [8.894, 4.465, 7.452], [10.568, 10.366, 6.105], [1.873, 8.8, 0.703], [3.462, 0.866, 6.431]], "La": [[2.202, 6.887, 3.397], [3.251, 3.09, 3.172], [4.684, 5.017, 7.33], [6.88, 8.618, 2.257]], "O": [[2.567, 2.711, 6.528], [4.83, 8.055, 3.22], [5.516, 8.966, 8.97], [9.315, 0.254, 7.664], [8.899, 6.454, 6.293], [7.405, 1.831, 0.94], [0.508, 7.683, 1.873], [2.529, 7.843, 7.459], [0.259, 9.314, 4.425], [10.518, 2.955, 7.285], [3.858, 10.149, 7.821], [4.988, 1.688, 10.726], [5.588, 2.742, 2.739], [8.847, 7.694, 10.594], [0.399, 10.757, 9.275], [2.423, 9.267, 2.621], [0.021, 8.721, 7.414], [10.845, 4.902, 0.029], [7.453, 4.292, 0.102], [9.056, 4.985, 2.125], [5.119, 6.124, 9.467], [9.714, 4.145, 5.075], [7.074, 4.072, 6.676], [5.756, 10.274, 0.486], [3.787, 0.834, 2.029], [2.044, 2.728, 0.739], [7.153, 7.296, 4.557], [2.85, 4.436, 8.818], [1.185, 4.415, 2.707], [10.807, 1.17, 5.001], [1.568, 0.019, 6.846], [0.179, 6.602, 4.793], [3.624, 1.356, 8.808], [10.308, 2.265, 2.544], [7.228, 4.805, 4.094], [9.045, 7.655, 2.946], [2.112, 5.3, 6.426], [8.189, 8.53, 8.164], [7.916, 2.457, 3.462], [5.922, 10.662, 3.144], [6.479, 0.723, 8.728], [1.357, 2.589, 9.101], [8.266, 5.661, 8.963], [8.642, 9.596, 5.702], [3.334, 1.07, 4.471], [3.8, 5.427, 2.902], [10.848, 5.363, 7.864], [3.08, 9.887, 10.257], [3.029, 7.192, 0.842], [0.145, 10.247, 1.34], [5.623, 1.415, 6.15], [8.231, 1.742, 5.731], [4.29, 6.824, 5.542], [4.129, 4.123, 0.432], [4.86, 4.15, 5.003], [0.755, 8.366, 9.895], [6.199, 7.483, 0.407], [8.85, 10.672, 10.363], [6.258, 9.485, 6.337], [8.487, 2.821, 8.748], [5.223, 3.408, 8.957], [6.141, 5.642, 2.055], [10.171, 2.237, 0.045], [3.705, 9.626, 5.448], [6.211, 7.074, 7.235], [8.775, 10.25, 2.595]], "Ta": [[5.596, 1.012, 1.695], [3.364, 2.946, 9.942], [10.353, 9.058, 2.762], [1.43, 3.823, 7.524], [9.588, 2.415, 4.411], [0.443, 3.524, 1.26], [4.826, 10.68, 9.603], [7.689, 8.024, 6.295]], "Zr": [[9.05, 5.714, 0.057], [9.026, 6.007, 4.158], [1.893, 9.58, 8.452], [0.74, 6.806, 6.712], [6.757, 7.379, 9.355]]}}, "structure_relaxed_by_dft": {"cubic_cell_side_angstrom": 10.777, "positions_angstrom": {"Hf": [[9.311, 0.796, 1.21], [9.683, 9.203, 9.268], [4.448, 8.339, 6.754], [7.248, 3.871, 2.068], [6.703, 2.629, 9.752], [6.463, 2.914, 5.017], [10.205, 1.644, 8.944], [7.257, 0.276, 6.838], [3.875, 10.031, 3.504], [5.402, 5.95, 4.003], [4.645, 5.985, 0.649], [8.818, 4.394, 7.383], [10.506, 10.283, 6.054], [1.859, 8.696, 0.673], [3.434, 0.874, 6.374]], "La": [[2.229, 6.839, 3.387], [3.208, 3.074, 3.081], [4.583, 4.962, 7.266], [6.829, 8.54, 2.242]], "O": [[2.587, 2.72, 6.522], [4.761, 8.028, 3.176], [5.46, 8.875, 8.897], [9.258, 0.212, 7.625], [8.867, 6.429, 6.248], [7.356, 1.849, 0.939], [0.497, 7.585, 1.831], [2.517, 7.778, 7.426], [0.245, 9.2, 4.406], [10.429, 2.872, 7.239], [3.859, 10.096, 7.75], [4.959, 1.654, 10.657], [5.587, 2.72, 2.769], [8.766, 7.749, 10.531], [0.442, 10.71, 9.228], [2.339, 9.219, 2.593], [0.016, 8.675, 7.38], [0.02, 4.993, 0.003], [7.371, 4.3, 0.081], [9.125, 4.807, 2.079], [5.072, 6.038, 9.402], [9.668, 4.134, 5.117], [6.993, 4.053, 6.619], [5.796, 10.198, 0.485], [3.768, 0.826, 1.98], [1.973, 2.815, 0.773], [7.122, 7.221, 4.499], [2.78, 4.424, 8.82], [1.187, 4.468, 2.771], [10.776, 1.131, 4.932], [1.56, 0.026, 6.795], [0.186, 6.547, 4.747], [3.533, 1.307, 8.81], [10.304, 2.254, 2.571], [7.238, 4.715, 4.061], [8.983, 7.544, 2.848], [2.078, 5.267, 6.401], [8.107, 8.507, 8.094], [7.911, 2.359, 3.431], [5.885, 10.588, 3.16], [6.429, 0.709, 8.666], [1.311, 2.564, 9.084], [8.25, 5.654, 8.894], [8.556, 9.556, 5.634], [3.299, 1.092, 4.419], [3.846, 5.39, 2.812], [10.756, 5.292, 7.822], [3.091, 9.776, 10.206], [3.009, 7.104, 0.828], [0.133, 10.182, 1.302], [5.578, 1.379, 6.102], [8.19, 1.744, 5.734], [4.219, 6.77, 5.447], [4.179, 4.027, 0.471], [4.83, 4.12, 4.95], [0.728, 8.31, 9.808], [6.151, 7.41, 0.393], [8.876, 0.031, 10.228], [6.187, 9.414, 6.266], [8.39, 2.802, 8.683], [5.123, 3.338, 8.858], [6.197, 5.628, 2.059], [10.074, 2.344, 0.094], [3.616, 9.561, 5.395], [6.144, 7.0, 7.142], [8.709, 10.166, 2.559]], "Ta": [[5.602, 0.993, 1.698], [3.297, 2.913, 9.916], [10.289, 8.971, 2.72], [1.384, 3.786, 7.517], [9.551, 2.399, 4.43], [0.356, 3.646, 1.311], [4.806, 10.6, 9.539], [7.627, 7.97, 6.244]], "Zr": [[8.989, 5.762, 0.048], [9.004, 5.955, 4.14], [1.898, 9.535, 8.404], [0.713, 6.756, 6.687], [6.679, 7.303, 9.274]]}}, "run_times": ["melt and quench on the learned potential PET-MAD-S 1.6 (with VASP's single points, to correct its pressure), 6 runs (98 to 101 atoms): 5,444 to 9,568 s each on 4 vCPUs (AMD EPYC, Intel Xeon).", "r²SCAN+rVV10 relaxation in VASP, 6 runs (98 to 101 atoms): 334 to 1,032 s each on 16 vCPUs (AMD EPYC, Intel Xeon).", "r²SCAN response to a field in VASP, 4 runs (98 to 101 atoms): 1,382 to 3,713 s each on 16 vCPUs (AMD EPYC, Intel Xeon).", "r²SCAN+rVV10 force constants in VASP, 4 runs (98 to 101 atoms): 537 to 1,806 s each on 16 vCPUs (AMD EPYC).", "r²SCAN+rVV10 elastic constants in VASP, 6 runs (98 to 101 atoms): 1,475 to 2,537 s each on 16 vCPUs (AMD EPYC, Intel Xeon).", "HSE06 levels in VASP, 4 runs (98 to 101 atoms): 451 to 517 s each on 16 vCPUs (AMD EPYC).", "r²SCAN optical spectrum in VASP, 4 runs (98 to 101 atoms): 1,005 to 1,552 s each on 16 vCPUs (AMD EPYC, Intel Xeon)."]}